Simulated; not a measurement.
{"formula": "Au3GaSn", "space_group": "C2/m", "property": "electric field gradients and quadrupole couplings", "method": {"name": "r²SCAN", "program": "dft", "known_error": "These runs use's own PAW data, which differ from the ground state's."}, "notes": ["The gradients are for atoms at rest. Vzz is the tensor's principal value of largest size. A coupling is the size of eQVzz/h, for the isotope's tabulated quadrupole moment Q (Stone, IAEA, INDC(NDS)-0833, 2021). A site's number counts its element's sites in the structure's order.", "Spin–orbit coupling is left out, which can move the gradients at and beside Au and Sn. In our tests it moved some heavy elements' by next to nothing, and Bi's in Bi₂Se₃ by over half."], "caution": "Some of these results are doubtful; see the notes after them.", "structure": {"cell": {"a": 13.639, "b": 3.805, "c": 9.119, "beta": 121.45}, "sites": [["Au", "4i", 0.1032, 0, 0.4734], ["Au", "4i", 0.2354, 0, 0.2959], ["Au", "4i", 0.3856, 0, 0.9898], ["Ga", "4i", 0.4131, 0, 0.7267], ["Sn", "4i", 0.1354, 0, 0.8035]], "relaxed_in": "r²SCAN", "starting_structure": "a calculated one from the Alexandria database"}, "values": {"sites": {"Au1": {"Vzz_1e21_V_per_m2": -2.81, "asymmetry": 0.54, "Vzz_axis": "towards a neighbouring Sn", "isotope": "197Au", "quadrupole_coupling_size_MHz": 37.1, "highest_NQR_line_MHz": 19.4}, "Au2": {"Vzz_1e21_V_per_m2": -8.39, "asymmetry": 0.29, "Vzz_axis": "at 52° to its shortest bond (to Ga)", "isotope": "197Au", "quadrupole_coupling_size_MHz": 111, "highest_NQR_line_MHz": 56.3}, "Au3": {"Vzz_1e21_V_per_m2": 9.89, "asymmetry": 0.75, "Vzz_axis": "along b", "isotope": "197Au", "quadrupole_coupling_size_MHz": 131, "highest_NQR_line_MHz": 71.3}, "Ga": {"Vzz_1e21_V_per_m2": 5.05, "asymmetry": 0.77, "isotope": "69Ga", "quadrupole_coupling_size_MHz": 20.9, "highest_NQR_line_MHz": 11.4}, "Sn": {"Vzz_1e21_V_per_m2": -8.56, "asymmetry": 0.42}}}, "ground_state": {"method": "r²SCAN", "program": "dft", "energy_above_hull_meV_per_atom": 44, "magnetic_order": "none"}, "notes_on_the_results": {"notes": ["By Löwdin's projections in the DFT code, Au1's d orbitals hold 9.64 electrons, and dxy + dx²−y² − (dxz + dyz)/2 − dz² is +0.07, with z along the axis of Vzz; Au2's d orbitals hold 9.68 electrons, and dxy + dx²−y² − (dxz + dyz)/2 − dz² is 0.00, with z along the axis of Vzz; Au3's d orbitals hold 9.62 electrons, and dxy + dx²−y² − (dxz + dyz)/2 − dz² is −0.08, with z along the axis of Vzz. These counts move charge from anions to cations, so they compare only between sites with like neighbours, and to about 0.03 electron. A positive imbalance makes Vzz more positive, but uneven p orbitals, which aren't counted, often outweigh it.", "The gradient at Au1, Au2 and Au3 is less sure than the known error says. Those of linear gold(I) were 11 to 38% too small, and those of square-planar gold(III) up to 1.9 mm/s off, most of all where the measured one is near zero.", "At Ga and Sn, a coarser mesh of k-points may change the gradient by up to a quarter, or by 0.04 × 10²¹ V/m² where it is small."]}, "run_times": {"this_property": ["r²SCAN single point with electric field gradients (10 atoms, 1,944 k-points): 58 s on 16 vCPUs (Intel Xeon).", "r²SCAN single point with electric field gradients on a coarser k-mesh as a check (10 atoms, 960 k-points): 22 s on 16 vCPUs (Intel Xeon).", "r²SCAN single point (10 atoms, 432 k-points): 28 s on 16 vCPUs (Intel Xeon).", "Together these used 29 vCPU-minutes."]}}